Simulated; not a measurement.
{"film": "amorphous In–Ga–Zn oxide (In:Ga:Zn = 1:1:4)", "defect": "one H in an oxygen vacancy", "method": "Plane-wave PAW DFT in VASP 6.6.1, with the potentials In_d, Ga_d_GW, Zn, O and H, at 450 eV, in a periodic amorphous cell of about 72 metal atoms, made self-consistent at the one k-point (¼, ¼, ¼). Each run begins with a rough one in PBEsol, which in a charged cell gives a BRMIX warning, as it starts from neutral atoms. Every run is a single point at a structure that r²SCAN relaxed in our DFT code, in a cell that a learned potential had quenched. A defect's structure is a minimum from a search about one site. It needn't be the lowest there, nor its charge the stable one. The cell has one defect for about 100 O, and a uniform background cancels any charge. Its O are matched to the perfect film's by the least movement, which also names any vacant site, and a distance from the defect is from the nearest of that site and its H. r²SCAN and LAK are meta-GGAs, and HSE06 is a screened hybrid. A quadrupole coupling, as NMR sees it, is C_Q = eQV_zz/h, where V_zz is the largest principal value in size of the electric field gradient at the nucleus, with the atoms at rest and no spin. η is that tensor's asymmetry, from 0 to 1, and near 1 the sign of C_Q means little. Q is 2.85783 for ²H, −25.58 for ¹⁷O, 772 for ¹¹⁵In, 107 for ⁷¹Ga and 122 for ⁶⁷Zn, in mb (Pyykkö, Mol. Phys. 116, 1328, 2018), the last good to 8%. The cores are frozen, so their polarisation is left out. The atoms described are any H, any hydroxyl's O, the nearest metal to any H on metal and, where electrons are trapped, the nearby metal or pair of metals whose spheres gain most s electrons in r²SCAN. Beside an H, those must also match the metals that hold the electrons in our DFT code. If that leaves no O or no metal, the most changed one is added, which is that within 4 Å whose 1s level the defect moves most, up or down. In, Ga and Zn count as bonded to O within 2.65, 2.35 and 2.5 Å, and to H within 2.45, 2.2 and 2.25, and H to O within 1.3.", "film's_making": "The film is modelled by 6 cubic, periodic and stoichiometric cells of 156 atoms, with no surface and no hydrogen of their own. A learned potential cooled each from a melt, at 10 K/ps from 1,900 to 700 K, at no pressure. 2 more of this film's cells were dropped for beginning to crystallise. r²SCAN relaxed the cells to zero pressure, though a cube keeps a shear stress of about 1 GPa, and aged them: it put a vacancy (neutral, and +2) or a proton at each O, or a hydride beside each metal atom, relaxed, undid that and relaxed again, and kept any form that was over 0.04 eV lower with no O–O or metal–metal bond. A wider search can still find lower ones. A sputtered or ALD film isn't made so, and its structure may differ.", "known_errors": "Against PySCF's r²SCAN with all electrons in 11 small molecules, the gradients at In, Ga and Zn were on average 10 to 12% too small with the usual potentials, and 2 to 4% with semicore ones, which free the next s and p shells. With either they were about 4% too small at O, and 3% too large at H. In four cells of amorphous InGaZnO₄, semicore potentials raised In's by 10%, Ga's by 9% and Zn's by 4%. No value here is corrected for that. In five defects' cells with the usual potentials, a cutoff of 600 eV or four k-points moved an element's in r²SCAN by under 1% on average. No larger cell was tried, and no second code has repeated a film.", "lab_check": "Against seven measured couplings of Zn, Ga and O in crystalline oxides and hydroxides, r²SCAN's median miss was 20%, which misses our bar of 15%, LAK's 20% and HSE06's 18%. r²SCAN's were 20 to 26% too small at three Ga, 43% at the one Zn, and up to 17% too large at three O. With semicore potentials, which we tried afterwards, its median miss was 18%. We found none at In or H, or in a film.", "series": "Quadrupole couplings: single H atoms in oxygen vacancies in amorphous In–Ga–Zn oxide (In:Ga:Zn = 1:1:4)", "cell": {"name": "cell 4, site 130", "atoms_with_no_defect": "In12 Ga12 Zn48 O84", "side_Å": 12.52, "film's_density_g/cm³": 5.7}, "charge": "+1", "hydrogen_is": "H on metal", "metals_about_the_vacant_site_in_the_perfect_film": "InZn2", "atoms_within_4_Å_of_the_defect_or_described_below,_by_their_numbers_in_this_cell,_xyz_in_Å": "the vacant site: -0.07 0.15 0.04; H 155: 0.00 0.00 0.00; Zn 37: 0.56 0.57 -1.55; In 2: -0.23 -1.46 1.24; O 116: 2.09 -1.43 1.23; O 84: 0.11 -0.88 -2.76; O 134: -0.77 2.11 -2.03; O 126: -0.32 -2.94 -0.25; Ga 23: -0.81 -2.19 -1.89; Zn 53: 1.91 0.27 2.31; Zn 42: -0.50 2.68 1.69; O 107: 1.25 2.05 2.04; O 120: -2.29 -1.41 1.68; O 145: 0.20 -0.42 3.16; O 127: 2.19 1.65 -1.68; O 86: -2.00 1.62 2.22; O 85: -2.51 -1.51 -1.60; Zn 70: -3.51 -1.16 0.05; Zn 31: -3.34 1.87 0.99; O 137: -0.91 3.91 0.32; Ga 13: -1.79 3.40 -1.20; Zn 29: 3.67 -1.29 0.06; In 10: -1.97 -0.12 3.43", "nuclei": [{"nucleus": "²H of atom 155", "is": "an H on metal", "neighbours_(and_how_many_O_each_metal_has)": "Zn at 1.75 Å (3 O), In at 1.93 Å (5 O); nearest O at 2.81 and 2.90 Å", "C_Q_MHz": {"r²SCAN": 0.061, "LAK": 0.063, "HSE06": 0.063}, "η": {"r²SCAN": 0.11, "LAK": 0.11, "HSE06": 0.11}}, {"nucleus": "¹⁷O of atom 86", "is": "the most changed O within 4 Å", "neighbours_(and_how_many_O_each_metal_has)": "Zn at 1.83 Å (3 O), Zn at 1.92 Å (4 O), In at 2.12 Å (6 O), Zn at 2.50 Å (5 O)", "from_the_defect_Å": 3.26, "in_the_perfect_film": "Zn at 1.89 Å (4 O), Zn at 2.00 Å (4 O), In at 2.11 Å (6 O), Zn at 2.48 Å (5 O)", "moved_from_there_Å": 0.18, "in_the_perfect_film_in_r²SCAN": {"C_Q_MHz": 3.77, "η": 0.56}, "C_Q_MHz": {"r²SCAN": 3.8, "LAK": 3.53, "HSE06": 3.95}, "η": {"r²SCAN": 0.2, "LAK": 0.21, "HSE06": 0.21}}, {"nucleus": "⁶⁷Zn of atom 37", "is": "the nearest metal to an H on metal", "neighbours": "O at 1.94, 1.96 and 2.09 Å; H at 1.75 Å; nearest metal In at 3.02 Å", "from_the_defect_Å": 1.75, "in_the_perfect_film": "O at 1.91, 1.93, 1.96 and 2.23 Å; nearest metal In at 3.00 Å", "moved_from_there_Å": 0.17, "in_the_perfect_film_in_r²SCAN": {"C_Q_MHz": 29.8, "η": 0.14}, "C_Q_MHz": {"r²SCAN": -17.7, "LAK": -17.9, "HSE06": -18.5}, "η": {"r²SCAN": 0.61, "LAK": 0.63, "HSE06": 0.58}}], "other_atoms_within_4_Å": {"columns": "the atom (and its neighbours), its distance from the defect in Å, C_Q in MHz in the perfect film in r²SCAN, the same here in r²SCAN, LAK and HSE06, and η here in r²SCAN", "rows": ["In 2 (5 O and 1 H, was 6 O) 1.93 87 79 78 85 0.80", "O 116 (InGaZn2) 2.81 2.82 2.90 2.75 3.00 0.70", "O 84 (InGaZn) 2.90 4.88 4.93 4.55 5.16 0.29", "O 134 (InGaZn2) 2.93 -3.56 -3.33 -3.06 -3.54 0.95", "O 126 (InGaZn2) 2.97 -1.81 -1.70 -1.65 1.85 0.99", "Ga 23 (4 O) 3.00 23.9 21.8 21.8 22.5 0.31", "Zn 53 (4 O) 3.01 24.3 25.2 25.5 25.7 0.14", "Zn 42 (4 O) 3.05 18.5 29.1 29.7 29.8 0.33", "O 107 (Zn4) 3.06 -2.14 3.24 3.03 3.35 0.29", "O 120 (In2Zn2) 3.17 -2.05 2.36 2.20 2.51 0.64", "O 145 (In3Zn) 3.19 1.66 1.44 1.40 1.50 0.86", "O 127 (In2Zn) 3.21 5.93 6.21 5.67 6.54 0.51", "O 85 (InGaZn) 3.34 4.78 4.78 4.48 4.97 0.41", "Zn 70 (4 O) 3.68 24.8 25.4 25.9 25.5 0.41", "Zn 31 (3 O, was 4 O) 3.81 37.1 53.7 54.6 54.5 0.40", "O 137 (Ga2Zn, was Ga2Zn2) 3.86 -3.55 5.46 5.01 5.70 0.37", "Ga 13 (4 O) 3.87 18.8 -14.2 -14.2 -14.8 0.78", "Zn 29 (4 O) 3.89 22.8 21.8 22.1 22.3 0.61", "In 10 (6 O) 3.90 113 138 138 144 0.43"]}, "run_times": ["r²SCAN ground state, with core levels and field gradients, in VASP, 2 runs (156 atoms): 511 to 666 s each on 16 vCPUs (AMD EPYC, Intel Xeon).", "LAK ground state, with core levels and field gradients, in VASP (156 atoms): 823 s on 16 vCPUs (AMD EPYC).", "HSE06 ground state, with core levels and field gradients, in VASP (156 atoms): 2,899 s on 16 vCPUs (AMD EPYC)."]}